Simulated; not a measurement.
{"material": "amorphous Zn₄₂Sn₃₇In₂₁ oxide", "nominal_atomic_percent": {"In": 8.48, "O": 59.6, "Sn": 14.95, "Zn": 16.97}, "how_its_cells_were_made": "The learned potential PET-MAD-S 1.6 cooled 6 melts of about 100 atoms (starting temperature 3100 to 3700 K) at 77 to 610 K/ps, with its pressure corrected to DFT's, to 45% of their starting temperature, and then to 300 K in a few ps. VASP, in r²SCAN+rVV10 without spin, then relaxed each glass's atoms and volume at 0 K. Springs kept the hot anions from pairing. So fast a quench leaves more disorder than a real glass has, and the composition may really crystallise or unmix.", "cell": "Number 4 of 6. One cell's values scatter about the glass's.", "atoms_in_the_cell": {"In": 8, "O": 59, "Sn": 15, "Zn": 17}, "structure": {"method": "A learned potential's quench, last relaxed in r²SCAN+rVV10 by our DFT code.", "cubic_cell_side_angstrom": 10.717, "positions_angstrom": {"In": [[9.01, 2.52, 8.32], [7.49, 3.46, 0.56], [10.11, 7.94, 10.35], [10.09, 5.6, 3.01], [6.86, 9.62, 5.24], [10.33, 2.67, 1.94], [1.29, 9.72, 7.6], [10.46, 1.24, 5.5]], "O": [[5.67, 1.32, 2.05], [7.51, 10.24, 3.28], [1.05, 10.29, 5.39], [2.17, 5.49, 7.03], [6.91, 9.87, 0.63], [2.68, 8.34, 8.58], [2.9, 8.56, 3.34], [3.03, 6.29, 1.81], [10.27, 8.87, 8.48], [1.59, 8.76, 0.52], [5.85, 7.95, 2.58], [3.6, 3.47, 2.77], [8.3, 6.26, 7.38], [4.18, 2.77, 5.5], [7.53, 2.35, 6.8], [0.12, 6.56, 1.2], [6.58, 2.78, 4.27], [4.67, 2.39, 8.17], [4.92, 10.11, 9.21], [3.27, 5.29, 9.95], [1.28, 1.34, 1.37], [0.84, 3.97, 3.04], [7.24, 1.9, 9.75], [7.73, 10.14, 8.93], [3.41, 2.45, 0.02], [9.06, 4.37, 1.6], [9.65, 9.76, 0.67], [3.85, 10.32, 1.25], [1.81, 2.96, 8.37], [3.38, 8.44, 5.91], [5.85, 5.31, 2.84], [0.19, 6.29, 9.16], [5.91, 8.05, 7.84], [0.91, 3.7, 0.34], [8.56, 5.29, 4.38], [8.93, 9.7, 5.63], [2.73, 1.02, 3.54], [3.14, 0.17, 6.72], [5.88, 5.22, 8.5], [6.59, 7.54, 5.23], [4.78, 7.94, 10.66], [5.66, 4.36, 0.34], [5.01, 10.19, 4.19], [10.05, 1.63, 10.01], [8.77, 7.36, 2.84], [9.29, 2.25, 4.14], [9.76, 3.73, 6.71], [10.2, 0.85, 7.47], [1.44, 2.59, 5.77], [2.01, 0.15, 9.39], [6.31, 4.81, 5.68], [8.48, 1.69, 1.5], [0.62, 7.78, 6.3], [7.96, 7.39, 10.16], [5.94, 0.04, 6.71], [1.0, 6.62, 3.94], [3.82, 5.84, 4.68], [8.73, 4.18, 9.65], [0.17, 9.12, 2.94]], "Sn": [[7.14, 6.61, 3.55], [4.57, 3.89, 9.46], [3.29, 9.39, 10.22], [6.38, 6.37, 6.89], [1.53, 7.64, 2.22], [8.15, 3.65, 5.41], [5.68, 9.95, 2.24], [2.25, 6.81, 5.55], [4.96, 4.16, 4.23], [3.71, 1.59, 1.83], [6.44, 8.67, 9.73], [1.42, 1.96, 10.09], [8.41, 0.42, 10.6], [3.03, 10.09, 4.69], [3.01, 2.12, 7.01]], "Zn": [[0.82, 4.17, 6.99], [10.01, 7.04, 7.51], [10.33, 4.98, 10.51], [7.73, 5.73, 9.21], [0.71, 10.29, 1.46], [2.16, 6.42, 8.83], [4.44, 9.32, 7.37], [8.91, 9.21, 2.43], [10.5, 8.81, 4.84], [5.86, 1.77, 5.9], [2.25, 4.53, 1.52], [7.47, 1.49, 3.15], [4.59, 6.14, 0.55], [8.99, 9.99, 7.52], [2.12, 2.88, 4.02], [6.05, 0.87, 8.54], [4.26, 7.09, 3.23]]}}, "density": {"method": "The volume that VASP's r²SCAN+rVV10 gave after the learned potential's quench.", "known_error": "It was 4% from the measured density (root mean square) in 45 oxide glasses and dense films.", "g_per_cm3": 6.41}, "thermal_conductivity": {"method": "Calculated by the harmonic theory of Allen and Feldman, in r²SCAN+rVV10 without spin, by our plane-wave PAW DFT code. That relaxed the cell's atoms again at its volume, to 0.003 eV/Å, and found its force constants by perturbation theory, at 500 eV and Γ. They were interpolated to 4×4×4 wavevectors, with the long-ranged forces of the Born charges. A mode's diffusivity sums its couplings to the others by the heat flux, and we gave that sum's delta function a Gaussian's standard deviation of 0.99 meV, which is four spacings of the lower half of the modes. The modes have Bose–Einstein statistics, and the structure is frozen at every temperature. Anharmonicity, the long free paths of sound waves, any electrons' heat and a film's interfaces are left out.", "known_error": "It usually reads low, and it failed its check on films. For about 55 bulk oxide glasses at room temperature, it gave a median 0.8 of the measured value, and 0.65 to 1.1 for eight in ten. About a quarter of those were measured as diffusivities, which we multiplied by our own heat capacities. For 19 oxide and nitride films the median was 0.8 too, but that range was 0.5 to 1.6, and it predicted the changes between one laboratory's films no better than assuming none. In–Zn and In–Ga–Zn oxides read 0.45 to 0.75, and no oxide of Hf or Zr could be checked. Other temperatures are nearly unchecked, and the cold values can be much lower still, as Si₃N₄'s was at 100 K.", "at_300_k_w_per_m_k": 0.832, "along_x_y_and_z_at_300_k_w_per_m_k": [0.813, 0.828, 0.855], "by_temperature_w_per_m_k": {"100 K": 0.469, "150 K": 0.616, "200 K": 0.716, "250 K": 0.784, "300 K": 0.832, "400 K": 0.889, "500 K": 0.921, "600 K": 0.939}}, "dielectric_response": {"method": "Perturbation theory in r²SCAN+rVV10 by our DFT code, on a shifted 2×2×2 mesh, with the ions' part from the harmonic modes at Γ. One soft mode can dominate that part in a cell.", "known_error": "These weren't themselves checked against measurements. In 356 oxide cells both constants were a median 2% above those of a method in VASP, whose static constant erred by about 25% against measured oxides. That one was 1.6 to 1.8 times too high for five of nine films with much La or Zr, and only 0.4 to 0.6 of the four highest measured constants, those of Nb₂O₅, SrTa₂O₆, LaLuO₃ and a bismuth borate.", "electronic_dielectric_constant": 4.34, "static_dielectric_constant": 20.4, "mean_born_charges_e": {"In": 3.28, "O": -2.1, "Sn": 4.04, "Zn": 2.17}}, "notes_on_the_results": {"remarks": ["1 of the 6 melts showed Bragg peaks at first, and ended amorphous only when cooled again, faster."]}, "run_times": ["r²SCAN+rVV10 relaxation, perturbation theory with a field and Allen–Feldman sums in our DFT code (99 atoms): 568 s on 16 vCPUs (AMD EPYC)."]}